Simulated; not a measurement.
{"material": "amorphous Fe₆₅B₁₇P₁₃Zr₅", "nominal_atomic_percent": {"B": 17.0, "Fe": 65.0, "P": 13.0, "Zr": 5.0}, "how_its_cells_were_made": "The learned potential PET-OMat-S 1.0 cooled 4 melts of about 100 atoms (starting temperature 2400 to 2700 K) at 67 to 74 K/ps, with its pressure corrected to DFT's, to 45% of their starting temperature, and then to 300 K in a few ps. VASP, in r²SCAN at one k-point, with collinear spin from a ferromagnetic start, then relaxed each glass's atoms and volume at 0 K. So fast a quench leaves more disorder than a real glass has, and the composition may really crystallise or unmix.", "cell": "Number 1 of 4. One cell's values scatter about the glass's.", "atoms_in_the_cell": {"B": 17, "Fe": 65, "P": 13, "Zr": 5}, "structure": {"method": "A learned potential's quench, relaxed in r²SCAN by VASP.", "cubic_cell_side_angstrom": 10.408, "positions_angstrom": {"B": [[8.25, 2.11, 1.6], [7.36, 8.51, 4.8], [8.35, 9.92, 4.37], [8.93, 3.03, 7.39], [9.19, 0.61, 5.44], [2.07, 0.76, 9.28], [6.06, 9.89, 9.62], [4.4, 3.96, 4.97], [9.76, 1.7, 2.11], [6.26, 6.47, 10.0], [0.43, 0.44, 9.0], [9.91, 4.39, 6.85], [7.0, 5.03, 9.28], [5.08, 1.15, 6.18], [7.24, 9.03, 8.41], [3.14, 8.5, 0.31], [8.89, 2.49, 9.01]], "Fe": [[5.19, 5.63, 8.27], [1.1, 1.05, 5.81], [7.66, 6.94, 8.32], [3.83, 2.95, 2.95], [5.61, 2.31, 4.55], [9.88, 8.17, 1.05], [7.79, 4.64, 6.45], [9.56, 0.97, 7.46], [1.31, 9.42, 10.33], [1.98, 9.38, 4.49], [2.82, 4.91, 9.61], [7.32, 1.76, 6.35], [1.16, 1.17, 1.31], [6.27, 6.69, 1.71], [5.47, 1.57, 9.27], [7.58, 8.5, 0.08], [3.87, 0.5, 4.64], [1.18, 4.59, 5.73], [7.64, 0.68, 8.86], [8.06, 4.44, 2.32], [10.36, 5.81, 1.79], [8.95, 10.17, 1.99], [1.66, 6.95, 10.38], [6.91, 0.54, 0.87], [3.14, 5.38, 4.32], [1.61, 9.96, 7.59], [10.36, 0.59, 3.77], [9.83, 3.32, 0.69], [5.61, 5.5, 5.77], [5.37, 8.07, 8.88], [1.19, 5.59, 8.01], [5.55, 4.73, 3.4], [9.86, 6.49, 6.83], [9.02, 4.62, 8.74], [9.39, 5.25, 4.67], [8.19, 9.5, 6.61], [2.43, 5.22, 1.8], [4.18, 6.75, 0.21], [3.36, 1.3, 7.48], [7.18, 6.47, 4.07], [7.14, 8.92, 2.78], [9.8, 6.98, 9.42], [5.08, 3.13, 6.73], [7.52, 3.04, 0.02], [9.45, 9.24, 8.75], [3.82, 9.43, 6.55], [5.49, 0.3, 2.84], [6.29, 10.27, 5.09], [6.84, 3.31, 8.24], [5.18, 8.93, 0.95], [3.8, 9.98, 9.36], [9.6, 2.74, 5.48], [2.85, 2.71, 5.38], [3.01, 7.66, 8.53], [8.08, 1.51, 3.64], [6.39, 2.64, 2.3], [3.21, 2.09, 10.14], [2.32, 7.74, 2.26], [9.43, 1.01, 10.35], [3.2, 10.11, 1.9], [8.16, 5.8, 0.33], [3.26, 4.84, 6.9], [5.74, 10.27, 7.57], [6.14, 7.99, 6.56], [1.85, 7.28, 5.91]], "P": [[1.85, 3.33, 0.82], [8.41, 6.95, 2.28], [0.86, 9.48, 2.31], [0.39, 5.04, 10.1], [4.1, 3.4, 8.62], [7.48, 3.68, 4.41], [4.07, 7.05, 6.52], [0.82, 7.9, 8.0], [1.06, 5.99, 3.78], [2.12, 1.25, 3.58], [8.02, 7.0, 5.97], [4.74, 1.44, 1.09], [4.24, 6.26, 2.42]], "Zr": [[9.89, 8.07, 4.14], [5.23, 4.28, 0.55], [0.74, 3.39, 3.26], [0.98, 2.82, 8.41], [4.74, 8.16, 4.07]]}}, "density": {"method": "The volume that VASP's r²SCAN gave after the learned potential's quench.", "known_error": "Against 31 measured amorphous metals it was 3% high on average, and its root-mean-square error in a change was 9%.", "g_per_cm3": 6.88}}